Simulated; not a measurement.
{"film": "amorphous In–Ga–Zn oxide (In:Ga:Zn = 3:1:1)", "defect": "one H in an oxygen vacancy", "method": "Plane-wave PAW DFT in VASP 6.6.1, with the potentials In_d, Ga_d_GW, Zn, O and H, at 450 eV, in a periodic amorphous cell of about 72 metal atoms, made self-consistent at the one k-point (¼, ¼, ¼). Each run begins with a rough one in PBEsol, which in a charged cell gives a BRMIX warning, as it starts from neutral atoms. Every run is a single point at a structure that r²SCAN relaxed in our DFT code, in a cell that a learned potential had quenched. A defect's structure is a minimum from a search about one site. It needn't be the lowest there, nor its charge the stable one. The cell has one defect for about 100 O, and a uniform background cancels any charge. Its O are matched to the perfect film's by the least movement, which also names any vacant site, and a distance from the defect is from the nearest of that site and its H. r²SCAN and LAK are meta-GGAs, and HSE06 is a screened hybrid. A hyperfine coupling, as ESR or ENDOR sees it, is between the cell's one unpaired electron and a nucleus, with the atoms at rest, scalar relativity and no spin–orbit coupling. It has an isotropic (Fermi contact) part and a dipolar one, and its principal values include both. The core's polarisation is included for O, and left out for the metals. The nuclear g-factors are 5.586 for ¹H, −0.758 for ¹⁷O, 1.231 for ¹¹⁵In, 1.344 for ⁶⁹Ga and 0.350 for ⁶⁷Zn, from PySCF's table. An atom's spin is that within its own sphere, so the atoms' spins add up to less than one, and H's small sphere holds only about 37% of a neutral H atom's. The spread is the share of the atoms over which the spin lies, by the participation ratio of their spins' sizes. The pattern's standard deviation is that in field of all the ESR lines together, resolved splittings included, from the couplings of all the cell's In, Ga and H, taken as those isotopes, over all directions, at a g of 2 and in a much greater field. It isn't one line's width, and where one nucleus gives most of it, ESR may see separate lines. In, Ga and Zn count as bonded to O within 2.65, 2.35 and 2.5 Å, and to H within 2.45, 2.2 and 2.25, and H to O within 1.3.", "film's_making": "The film is modelled by 8 cubic, periodic and stoichiometric cells of 168 atoms, with no surface and no hydrogen of their own. A learned potential cooled each from a melt, at 10 K/ps from 1,900 to 700 K, at no pressure. r²SCAN relaxed the cells to zero pressure, though a cube keeps a shear stress of about 1 GPa, and aged them: it put a vacancy (neutral, and +2) or a proton at each O, or a hydride beside each metal atom, relaxed, undid that and relaxed again, and kept any form that was over 0.04 eV lower with no O–O or metal–metal bond. A wider search can still find lower ones. A sputtered or ALD film isn't made so, and its structure may differ.", "known_errors": "Such a form is almost never the stable one, and many sites have none. Of about 2,100, 99% lay over the mean of the two neighbouring charges in HSE06, and a neutral H atom by 1.7 to 3.2 eV. In eight small radicals in r²SCAN, each element's largest principal values were on average within 3% of those of PySCF with all electrons. In another, whose spin lies in a p orbital of O, r²SCAN's isotropic part there was 50% too large, and HSE06's 4%. At a Zn with spin in its d shell, the core's term that is left out can exceed the isotropic coupling. In six defects' cells in r²SCAN, four k-points moved the largest isotropic coupling by at most 3%, though in three the gap closed, so a larger cell, which wasn't tried, might not hold the electron so. LAK's and HSE06's values are at r²SCAN's structure, and would differ at their own. No second code has repeated a film.", "lab_check": "Against the largest principal values at ten nuclei, of interstitial Zn in ZnSe, H in CaF₂, muonium in MgO and the radicals ZnH, GaO and InO, HSE06's median miss was 5%, with eight within 30%, which passes our bars of 15% and three quarters. r²SCAN's was 5%, and LAK's 6%. But the only Ga and In among them, in GaO and InO, were 46 and 68% too small in HSE06, 30 and 44% in r²SCAN, and 10 and 12% in LAK. We found no measured coupling of a vacancy, or in a film.", "series": "Hyperfine couplings: single H atoms in oxygen vacancies in amorphous In–Ga–Zn oxide (In:Ga:Zn = 3:1:1)", "cell": {"name": "cell 2, site 160", "atoms_with_no_defect": "In42 Ga14 Zn14 O98", "side_Å": 12.91, "film's_density_g/cm³": 6.27}, "charge": "0", "hydrogen_is": "H on metal", "metals_about_the_vacant_site_in_the_perfect_film": "In3", "atoms_within_4_Å_of_the_defect_or_described_below,_by_their_numbers_in_this_cell,_xyz_in_Å": "the vacant site: -0.46 -0.74 -0.30; H 167: 0.00 0.00 0.00; In 14: 1.61 -0.53 -0.70; In 2: -1.30 -0.20 1.45; In 31: -0.92 -2.67 -0.98; O 137: 1.05 -2.45 -1.73; O 113: 0.11 -1.60 2.29; O 116: -2.44 1.30 0.37; O 100: 0.40 2.77 0.23; O 90: 1.11 0.30 -2.72; O 111: -1.29 -1.86 -2.95; O 145: 2.75 -0.81 1.12; O 88: 2.80 1.42 -0.56; O 92: -0.96 1.25 2.95; O 155: -3.52 -0.42 -1.96; Ga 53: -2.21 -0.34 -3.30; O 112: -2.80 -3.37 -0.32; O 82: -2.62 -1.55 2.43; In 28: 1.68 -0.56 3.18; O 77: 2.01 1.60 2.62; In 32: -1.55 3.34 -0.33; Ga 47: 1.93 3.08 -0.73; In 11: 0.73 -1.54 -3.78; In 36: 0.23 2.98 2.33; Zn 64: 3.47 1.09 1.32; O 73: 3.36 -1.42 -1.54; Ga 52: -3.36 -2.91 1.38; O 166: -1.71 1.40 -3.44", "about_this_form": ["A wider search in r²SCAN has since found a lower form at this site and charge.", "In r²SCAN this form's highest filled level lies over the conduction edge or within 0.3 eV of it, so in a larger cell the band may take its electrons."], "electrons": "one more than O²⁻, OH⁻, H⁻ and H₂ need", "spin's_spread": {"r²SCAN": 0.039, "LAK": 0.034, "HSE06": 0.029}, "atom_with_the_most_spin_in_its_sphere": {"r²SCAN": "In 31", "LAK": "In 31", "HSE06": "In 31"}, "nuclei,_which_are_any_H_and_the_atoms_with_the_most_spin_or_contact_density": [{"nucleus": "¹H of atom 167", "neighbours_(and_how_many_O_each_metal_has)": "In at 1.84 Å (5 O), In at 1.96 Å (4 O); nearest O at 2.79 and 2.80 Å", "spin_in_s,_p_and_d": {"r²SCAN": "0.025 0.001 0.000", "LAK": "0.026 0.001 0.000", "HSE06": "0.024 0.001 0.000"}, "isotropic_coupling_MHz": {"r²SCAN": 102, "LAK": 103, "HSE06": 94}, "principal_values_MHz": {"r²SCAN": [99, 101, 106], "LAK": [100, 102, 108], "HSE06": [90, 92, 99]}}, {"nucleus": "¹¹⁵In of atom 31", "neighbours": "O at 2.11, 2.12, 2.15 and 2.16 Å; nearest metal Zn at 3.28 Å", "from_the_defect_Å": 2.1, "in_the_perfect_film": "O at 2.07, 2.07, 2.10, 2.11 and 2.16 Å; nearest metal In at 3.21 Å", "moved_from_there_Å": 0.16, "spin_in_s,_p_and_d": {"r²SCAN": "0.141 0.070 0.008", "LAK": "0.155 0.080 0.005", "HSE06": "0.171 0.072 0.011"}, "isotropic_coupling_MHz": {"r²SCAN": 4511, "LAK": 4831, "HSE06": 4929}, "principal_values_MHz": {"r²SCAN": [4441, 4445, 4648], "LAK": [4747, 4756, 4990], "HSE06": [4849, 4857, 5081]}}, {"nucleus": "¹⁷O of atom 112", "neighbours_(and_how_many_O_each_metal_has)": "Ga at 1.85 Å (5 O), Zn at 2.06 Å (5 O), In at 2.11 Å (4 O), In at 2.20 Å (6 O)", "from_the_defect_Å": 3.52, "in_the_perfect_film": "Ga at 1.85 Å (5 O), In at 2.07 Å (5 O), Zn at 2.14 Å (5 O), In at 2.23 Å (6 O)", "spin_in_s,_p_and_d": {"r²SCAN": "0.011 0.076 0.000", "LAK": "0.011 0.084 0.000", "HSE06": "0.012 0.079 0.000"}, "isotropic_coupling_MHz": {"r²SCAN": -99, "LAK": -103, "HSE06": -108}, "principal_values_MHz": {"r²SCAN": [-84, -84, -129], "LAK": [-88, -88, -133], "HSE06": [-91, -92, -140]}}, {"nucleus": "¹⁷O of atom 137", "neighbours_(and_how_many_O_each_metal_has)": "In at 2.12 Å (4 O), In at 2.21 Å (6 O), In at 2.26 Å (5 O), In at 2.27 Å (6 O)", "from_the_defect_Å": 2.7, "in_the_perfect_film": "In at 2.10 Å (5 O), In at 2.16 Å (6 O), In at 2.23 Å (6 O), In at 2.35 Å (6 O)", "moved_from_there_Å": 0.17, "spin_in_s,_p_and_d": {"r²SCAN": "0.007 0.049 0.000", "LAK": "0.007 0.055 0.000", "HSE06": "0.007 0.050 0.000"}, "isotropic_coupling_MHz": {"r²SCAN": -59.9, "LAK": -64.2, "HSE06": -64.3}, "principal_values_MHz": {"r²SCAN": [-50.1, -50.4, -79.1], "LAK": [-54.3, -54.8, -83.4], "HSE06": [-53.9, -54.2, -84.8]}}, {"nucleus": "¹¹⁵In of atom 2", "neighbours": "O at 2.11, 2.13, 2.16 and 2.18 Å; H at 1.96 Å; nearest metal Ga at 3.40 Å", "from_the_defect_Å": 1.96, "in_the_perfect_film": "O at 2.07, 2.10, 2.12, 2.19 and 2.22 Å; nearest metal Ga at 3.40 Å", "moved_from_there_Å": 0.06, "spin_in_s,_p_and_d": {"r²SCAN": "0.004 0.007 0.006", "LAK": "0.002 0.005 0.007", "HSE06": "0.005 0.008 0.006"}, "isotropic_coupling_MHz": {"r²SCAN": 119, "LAK": 55, "HSE06": 131}, "principal_values_MHz": {"r²SCAN": [107, 108, 143], "LAK": [41, 43, 81], "HSE06": [117, 118, 158]}}, {"nucleus": "¹¹⁵In of atom 14", "neighbours": "O at 2.13, 2.16, 2.24, 2.26 and 2.28 Å; H at 1.84 Å; nearest metal Ga at 3.01 Å", "from_the_defect_Å": 1.84, "in_the_perfect_film": "O at 2.08, 2.14, 2.18, 2.24, 2.28 and 2.35 Å; nearest metal Ga at 3.01 Å", "moved_from_there_Å": 0.06, "spin_in_s,_p_and_d": {"r²SCAN": "0.004 0.006 0.004", "LAK": "0.004 0.006 0.004", "HSE06": "0.005 0.007 0.004"}, "isotropic_coupling_MHz": {"r²SCAN": 128, "LAK": 126, "HSE06": 148}, "principal_values_MHz": {"r²SCAN": [118, 120, 148], "LAK": [115, 117, 146], "HSE06": [137, 138, 168]}}, {"nucleus": "¹¹⁵In of atom 11", "neighbours": "O at 2.14, 2.16, 2.19, 2.22, 2.26 and 2.27 Å; nearest metal In at 3.04 Å", "from_the_defect_Å": 3.77, "in_the_perfect_film": "O at 2.12, 2.16, 2.20, 2.21, 2.23 and 2.27 Å; nearest metal In at 3.02 Å", "moved_from_there_Å": 0.05, "spin_in_s,_p_and_d": {"r²SCAN": "0.004 0.001 0.001", "LAK": "0.003 0.001 0.001", "HSE06": "0.003 0.001 0.001"}, "isotropic_coupling_MHz": {"r²SCAN": 110, "LAK": 82, "HSE06": 93}, "principal_values_MHz": {"r²SCAN": [108, 108, 113], "LAK": [80, 81, 86], "HSE06": [91, 92, 97]}}], "ESR_pattern's_standard_deviation_mT": {"whole": {"r²SCAN": 464.3, "LAK": 496.5, "HSE06": 506.8}, "without_the_nucleus_that_adds_most": {"r²SCAN": 34.5, "LAK": 25.4, "HSE06": 30.5}}, "run_times": ["r²SCAN single point with spin, and hyperfine couplings, in VASP (168 atoms): 1,581 s on 16 vCPUs (AMD EPYC).", "LAK single point with spin, and hyperfine couplings, in VASP (168 atoms): 3,625 s on 16 vCPUs (AMD EPYC).", "HSE06 single point with spin, and hyperfine couplings, in VASP (168 atoms): 5,261 s on 32 vCPUs (AMD EPYC)."]}